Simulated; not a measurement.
{"formula": "MgRuPtGa", "space_group": "Pmmm", "property": "Bader charges", "method": {"name": "r²SCAN, with Bader's analysis of the density", "program": "our DFT code", "known_error": "In our tests on over 100 crystals, our DFT code's and VASP's mean charges of an element differed by 0.01 e in the median, and by about 0.3 e at most, in perchlorates, where our DFT code's match a calculation with all the electrons."}, "notes": ["A Bader charge is not an oxidation state: in a salt it's usually smaller, and in an alloy it also counts how the atoms share the space.", "Our own script averages the atoms' charges, and gives any maximum of the density on a bond between two like atoms of a non-metal or metalloid to those atoms.", "Electrons between the atoms, as in an electride, count as an atom's unless the density has a maximum there.", "The values leave out spin–orbit coupling."], "structure": {"cell": {"a": 3.251, "b": 4.13, "c": 4.287}, "sites": [["Mg", "1a", 0, 0, 0], ["Ru", "1d", 0.5, 0, 0.5], ["Pt", "1f", 0.5, 0.5, 0], ["Ga", "1g", 0, 0.5, 0.5]], "relaxed_in": "r²SCAN", "starting_structure": "a calculated one from the Alexandria database"}, "values": {"mean_charges_e": {"Mg": 1.62, "Ru": -0.76, "Pt": -1.34, "Ga": 0.48}, "mean_basin_volumes_Å3": {"Mg": 4.8, "Ru": 19.1, "Pt": 21.7, "Ga": 12.0}}, "ground_state": {"method": "r²SCAN", "program": "our DFT code", "energy_above_hull_meV_per_atom": 75, "magnetic_order": "none"}, "run_times": {"this_property": ["Our DFT code, r²SCAN single point with Bader charges (4 atoms, 3,600 k-points): 39 s on 4 vCPUs (Intel Xeon)."]}}